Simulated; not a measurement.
{"formula": "Hg2CdS3", "space_group": "Cc", "property": "point defect", "of": {"defect": "S vacancy", "site": ["S", "4a", 0.3727, 0.4163, 0.1234]}, "method": {"name": "DD-RSH-CAM supercell at one k-point, with the atoms held where r²SCAN+rVV10 left them after a search in PBEsol, and corrected for its size", "program": "VASP 6.6.1, with our DFT code for the band gap and the permittivities, and pydefect 0.10.1 for the correction", "known_error": "Seven anion vacancies' levels were 0.2 eV from measured ones on average."}, "notes": ["Those differ slightly, which adds to the error of any difference between the runs, and can by itself fail a check.", "Only the nearest neighbours are listed, so longer bonds may be left out."], "caution": "Some of these results are doubtful; see the notes after them.", "structure": {"cell": {"a": 7.2, "b": 12.468, "c": 7.207, "beta": 109.52}, "sites": [["Hg", "4a", 0.0004, 0.0831, -0.0008], ["Hg", "4a", 0, 0.2507, 0.5], ["Cd", "4a", 0.4993, 0.0834, 0.4988], ["S", "4a", 0.3727, 0.4163, 0.1234], ["S", "4a", 0.3766, 0.0818, 0.1264], ["S", "4a", 0.3762, 0.249, 0.624]], "relaxed_in": "r²SCAN+rVV10", "starting_structure": "a calculated one from the Alexandria database"}, "values": {"host_band_gap_eV": 1.19, "stable_charges": [2, 0], "further_charges_may_be_stable": true, "transition_levels": [{"charges": "+2/0", "above_valence_band_eV": 1.16, "below_conduction_band_eV": 0.02}]}, "ground_state": {"method": "r²SCAN+rVV10", "program": "our DFT code", "energy_above_hull_meV_per_atom": 32, "magnetic_order": "none"}, "notes_on_the_results": {"notes": ["Charges from +2 to 0 were calculated, in a supercell of 48 atoms whose images lie 11.0 Å apart. There, at one mean-value k-point, away from Γ, VASP relaxed ten defect structures with PBEsol, and then, with r²SCAN+rVV10, the best at each charge that the defect held. A relaxation stops, often at its first step in the second functional, once it is predicted to gain under 4 meV more in the first or 8 meV in the second, and that gain is counted. One that runs out of steps may have up to 50 meV left. The size correction (after Kumagai and Oba) uses a static permittivity taken as 15.5 to 16.5 by axis. In our DFT code's perturbation theory with r²SCAN a polar vibration is too near zero in frequency to fix the permittivity, and that vibration is taken as real and very soft. That functional gives this crystal a direct gap of only 0.37 eV, so the permittivity is a rough one, from a coarse k-mesh that avoids the points of high symmetry. Of three sites it is on the one that is lowest at a charge of +2, by 0.02 and 0.25 eV in PBEsol. Its other charges were started only there, and on another site its levels may differ.", "VASP then ran DD-RSH-CAM on two of the defect's structures and on the perfect cell, with the atoms held. Those are the states that were stable in r²SCAN or might become so, and the hybrid hasn't tested any other charge. The valence-band top is the perfect cell's highest level, moved by r²SCAN's step from its k-point to the true top, and the gap of 1.2 eV is DD-RSH-CAM's by our DFT code. These values leave out spin–orbit coupling, which narrows the ground state's gap by 0.05 eV. DD-RSH-CAM's share of exact exchange falls from 100% at short range to 12% at long range, which is the inverse of the crystal's electronic permittivity, and is half way between at 0.4 Å.", "As the Fermi level rises through the gap, the defect's charge goes from +2 to 0. (+2/0) lies 1.16 eV above the valence-band top and 0.02 eV below the conduction-band bottom. It takes more than one electron at once, but there the charge +1 lies 0.01 eV higher by a hydrogen-like estimate, so near that a negative U isn't shown. No negative state was found to be stable in the gap.", "Counting from the valence-band top, the study from r²SCAN+rVV10's energies, in HSE06's gap of 1.0 eV, has (+2/0) at 0.74 eV. That puts (+2/0) 0.21 eV below HSE06's conduction-band bottom.", "At a charge of +2, its nearest Cd (at first 2.53 Å away) moves about 0.65 Å outwards, and its 3 nearest Hg (at first 2.55 Å away) move about 0.6 Å outwards. At a charge of 0, one Hg atom nearby moves 1.3 Å towards the site, and then has 1 Cd at 2.77 Å and 3 S at 2.89 to 3.00 Å.", "No run was made at a negative charge, since the search stops where PBEsol shows no level of the defect's own for more electrons, so such a state isn't ruled out.", "The remaining notes are on the crystal's structure and ground state.", "In r²SCAN+rVV10, a gap as narrow as this crystal's is often half the real one, or less."]}, "run_times": {"this_property": ["Our DFT code, r²SCAN DFPT permittivity and Born charges with their ground state (12 atoms, 135 k-points, further k-points of its own for the field's response): 2.2 min on 16 vCPUs (AMD EPYC).", "Our DFT code, RPA@r²SCAN dielectric matrix at one q-point with its ground state (12 atoms, 3 k-points, 1,272 empty bands, 150 eV screening cutoff): 44 s on 16 vCPUs (AMD EPYC).", "Our DFT code, DD-RSH-CAM single point (12 atoms, 63 k-points): 7.0 min on 16 vCPUs (AMD EPYC).", "Our DFT code, r²SCAN single point, 2 runs (12 atoms): 30 s (32 k-points) and 79 s (135 k-points) on 4 vCPUs (Intel Xeon).", "Our DFT code, r²SCAN single point with band energies (12 atoms, 84 k-points, bands at 150 k-points): 23 s on 16 vCPUs (AMD EPYC).", "Our DFT code, r²SCAN single point with band energies, 2 runs (12 atoms): 19 s (4×4×4 k-mesh, bands at 4 k-points) and 57 s (84 k-points, bands at 5 k-points) on 4 vCPUs.", "Our DFT code, HSE06 single point (12 atoms, 63 k-points): 3.0 min on 16 vCPUs (AMD EPYC).", "Our DFT code, r²SCAN DFPT permittivity and Born charges with their ground state (12 atoms, 3×3×3 k-mesh): 2.7 min on 16 vCPUs (AMD EPYC).", "Our DFT code, r²SCAN DFPT Γ-point phonons with their ground state (12 atoms, 3×3×3 k-mesh): 19 min on 16 vCPUs (AMD EPYC).", "pydefect, finite-size charge corrections, 9 runs: 2 to 3 s each on 4 vCPUs, summing to 22 s.", "Its runs, timed or not, include those on the perfect crystal, and the semilocal search for the defect's structures."]}}